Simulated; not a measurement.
{"formula": "Fe2(TeO3)3", "space_group": "Pnma", "property": "electric field gradients and quadrupole couplings", "method": {"name": "r²SCAN+U (U = 2.5 eV on Fe)", "program": "dft", "known_error": "In our tests on 74 crystals, none a known magnet or with a U, 83 quadrupole couplings lay typically 10% from the measured ones, but small ones can be far off, and in four salts with nearly degenerate d orbitals Fe's Mössbauer splittings were mostly 1.6 to 3 times too large."}, "notes": ["The gradients are for atoms at rest. Vzz is the tensor's principal value of largest size. A coupling is the size of eQVzz/h, for the isotope's tabulated quadrupole moment Q (Stone, IAEA, INDC(NDS)-0833, 2021). A site's number counts its element's sites in the structure's order.", "Spin–orbit coupling is left out, which can move the gradients at and beside Te. In our tests it moved some heavy elements' by next to nothing, and Bi's in Bi₂Se₃ by over half.", "The gradients are those of the magnetic state, whose order, uneven filling of the orbitals or slight distortion can give a site a gradient or an asymmetry that the structure's symmetry forbids. Where it makes a site's atoms differ, the largest is given. An NQR line leaves out the hyperfine field of that order, which would split it.", "The remaining notes are on the crystal's structure and ground state.", "In our tests on oxides, the gap in r²SCAN with a U missed measured ones by 0.5 eV on average, and was about as often too wide as too narrow.", "r²SCAN+U can choose the wrong magnetic order, or give one to a crystal that really has none."], "values": {"sites": {"Fe": {"Vzz_1e21_V_per_m2": -2.48, "asymmetry": 0.14}, "Te1": {"Vzz_1e21_V_per_m2": -45.5, "asymmetry": 0.2}, "Te2": {"Vzz_1e21_V_per_m2": -48.8, "asymmetry": 0.14}, "Te3": {"Vzz_1e21_V_per_m2": -45.2, "asymmetry": 0.06}, "O1": {"Vzz_1e21_V_per_m2": 8.5, "asymmetry": 0.01, "Vzz_axis": "towards a neighbouring Te", "isotope": "17O", "quadrupole_coupling_size_MHz": 5.26, "highest_NQR_line_MHz": 1.58}, "O2": {"Vzz_1e21_V_per_m2": 9.53, "asymmetry": 0.65, "Vzz_axis": "towards a neighbouring Te", "isotope": "17O", "quadrupole_coupling_size_MHz": 5.9, "highest_NQR_line_MHz": 1.65}, "O3": {"Vzz_1e21_V_per_m2": 10.2, "asymmetry": 0.18, "Vzz_axis": "towards a neighbouring Te", "isotope": "17O", "quadrupole_coupling_size_MHz": 6.32, "highest_NQR_line_MHz": 1.88}, "O4": {"Vzz_1e21_V_per_m2": 11.3, "asymmetry": 0.08, "Vzz_axis": "towards a neighbouring Te", "isotope": "17O", "quadrupole_coupling_size_MHz": 6.99, "highest_NQR_line_MHz": 2.09}, "O5": {"Vzz_1e21_V_per_m2": 10.4, "asymmetry": 0.36, "Vzz_axis": "towards a neighbouring Te", "isotope": "17O", "quadrupole_coupling_size_MHz": 6.42, "highest_NQR_line_MHz": 1.88}, "O6": {"Vzz_1e21_V_per_m2": 11.4, "asymmetry": 0.18, "Vzz_axis": "towards a neighbouring Te", "isotope": "17O", "quadrupole_coupling_size_MHz": 7.07, "highest_NQR_line_MHz": 2.11}}}, "structure": {"cell": {"a": 9.577, "b": 7.555, "c": 11.127}, "sites": [["Fe", "8d", 0.2261, 0.0556, 0.0579], ["Te", "4c", 0.0375, 0.25, 0.4893], ["Te", "4c", 0.0348, 0.25, 0.8372], ["Te", "4c", 0.3891, 0.25, 0.3209], ["O", "4c", 0.08, 0.25, 0.0069], ["O", "4c", 0.2587, 0.25, 0.1888], ["O", "4c", 0.3488, 0.25, 0.9622], ["O", "8d", 0.0933, 0.5647, 0.1568], ["O", "8d", 0.0972, 0.0661, 0.5934], ["O", "8d", 0.1983, 0.5645, 0.9031]], "relaxed_in": "r²SCAN+U (U = 2.5 eV on Fe)", "starting_structure": "a calculated one from the Materials Project"}, "ground_state": {"method": "r²SCAN+U", "program": "dft", "energy_above_hull_meV_per_atom": 5, "magnetic_order": "antiferromagnetic"}, "notes_on_the_results": {"notes": ["By Löwdin's projections, O4's p orbital along the axis of Vzz holds 1.50 electrons, and the two across it 1.81 each on average; O5's p orbital along the axis of Vzz holds 1.50 electrons, and the two across it 1.79 each on average; O6's p orbital along the axis of Vzz holds 1.50 electrons, and the two across it 1.81 each on average. These counts move charge from anions to cations, so they compare only between sites with like neighbours, and to about 0.03 electron. In our tests such counts followed large changes of a gradient, but not always those of about 10%."]}, "run_times": {"this_property": ["r²SCAN+U single point with electric field gradients (56 atoms, 54 k-points, spin-polarised): 3.1 min on 16 vCPUs (AMD EPYC).", "r²SCAN+U single point (56 atoms, 54 k-points, spin-polarised): 4.3 min on 16 vCPUs (AMD EPYC).", "Together these used 2.0 vCPU-hours."]}}